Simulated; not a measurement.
{"formula": "Rb2PuTa2O7", "space_group": "I4/mmm", "property": "optical response and colour of a metal", "method": {"name": "r²SCAN+U (U = 1 eV on Pu)", "program": "dft", "known_error": "In our tests on 21 metals, its reflectance near 633 nm missed the measured one by 4 percentage points in the median, but by 19 to 28 in copper, TiN and AuAl₂, and in an earlier test by 38 in VN."}, "notes": ["The spectrum is that of independent particles, without local fields or spin–orbit coupling. The free electrons' damping isn't calculated, but taken as 0.1 eV. The transitions between bands are smeared by 0.1 eV, and their lifetimes, which would smooth peaks and dips, are left out.", "A reflectance is a flat surface's at normal incidence, and the colour is that of its mirror reflection in daylight. They and ε are means over polarisations. The film is free-standing and has that mean ε, and the sunlight is AM1.5G. The sphere is far smaller than the wavelength, and a value for a range is a mean over photon energy.", "The lowest plasmon is taken as the first energy at which ε₁ rises through zero with an ε₂ under 2, or under 5 if that zero is sharp. The strongest peak of energy loss can lie far higher.", "The remaining notes are on the crystal's structure and ground state.", "r²SCAN+U can choose the wrong magnetic order, or give one to a crystal that really has none."], "caution": "The crystal's structure or ground state is in some doubt; see the notes after the results.", "values": {"unscreened_plasma_energy_of_free_electrons_eV": 2.04, "polarisation_of_plasmon_and_onset": "across c", "lowest_plasmon_eV": 1.41, "interband_onset_eV": null, "width_of_clear_window_above_plasmon_eV": 3.68, "reflectance_percent": {"450 nm": 10, "550 nm": 9, "633 nm": 7, "650 nm": 7}, "permittivity_at_633_nm": {"ε1": 3.0, "ε2": 0.42}, "interband_ε2": {"0.5 eV": 3.1, "0.75 eV": 3.1, "1 eV": 1.4, "1.25 eV": 0.93, "1.5 eV": 0.48, "2 eV": 0.37, "3 eV": 0.41, "5 eV": 0.66}, "colour_CIELAB": {"L*": 36, "a*": -3, "b*": -4, "C*": 5}, "sunlight_absorbed_by_an_opaque_piece_percent": 80, "daylight_through_a_10_nm_film_percent": 93, "width_of_hyperbolic_range_eV": null, "absorption_of_a_small_sphere_in_water_um2_per_um3": {"400 to 700 nm": 2.6, "700 to 1350 nm": 14}, "mean_interband_ε2_from_800_to_2500_nm": 1.7}, "structure": {"cell": {"a": 4.012, "c": 22.449}, "sites": [["Rb", "4e", 0, 0, 0.1925], ["Pu", "2a", 0, 0, 0], ["Ta", "4e", 0, 0, 0.4075], ["O", "2b", 0, 0, 0.5], ["O", "4e", 0, 0, 0.3249], ["O", "8g", 0, 0.5, 0.081]], "relaxed_in": "r²SCAN+U (U = 1 eV on Pu)", "starting_structure": "a calculated one from the Alexandria database"}, "ground_state": {"method": "r²SCAN+U", "program": "dft", "energy_above_hull_meV_per_atom": 19, "magnetic_order": "ferromagnetic"}, "notes_on_the_results": {"notes": ["The free electrons' plasma energy is 2.04 eV (2.5 across c and 0.0 along c). The plasmon is given for light polarised across c, where the crystal conducts best. With the transitions between bands, the lowest plasmon lies at 1.41 eV, where that polarisation's ε₁ rises through zero and ε₂, with the free electrons' part, is 0.85. By axis, the lowest plasmons are: 1.41 eV across c and 7.61 eV (a zero at 6.90 eV is too damped) along c.", "Up to 8 eV, the mean ε₂ of the transitions between bands has local peaks of 0.52 at 2.4 eV, 0.64 at 4.0 eV and 6.0 at 6.4 eV. For light polarised across c, the ε₂ of the transitions between bands is already over 1 at 0.3 eV, the lowest energy that is looked at, so no onset is given. But it falls under 1 higher up. Counting only energies below 5 eV, it stays there longest from 1.29 eV, and that stretch ends at 5.09 eV. It stays under 1 from the plasmon up to 5.09 eV, which is a clear window of 3.68 eV.", "At 633 nm, depending on the polarisation, it reflects 4% across c and 13% along c, a contrast of 10 points by the unrounded values.", "Between 0.5 and 5 eV, a small sphere of it in water absorbs with its most prominent peak at 1.03 eV, where its cross-section for each volume is 30 μm² per μm³ and ε is −3.3 + 1.8i for the polarisation that absorbs most. The sphere's plasmon needs ε₁ near −3.5 and a small ε₂.", "From 0.3 eV, the lowest energy that is looked at, to 1.27 eV the crystal is hyperbolic: ε₁ is negative for one polarisation and positive for another, and in both larger in size than ε₂. The loss matters least at 0.76 eV, where ε is −7.8 + 5.7i across c and 4.3 + 0.55i along c. Its upper end is set by the negative ε₁, and just beyond it ε is −0.93 + 0.94i across c.", "These are the figures of the magnetic order that is given, and can change much with that order. The plasma energy and colour can be far off if the moments are false. Correlation, which makes the electrons of a narrow f band heavier, is left out, so the real plasma energies are probably lower. Its magnetic order, with its orbitals, has less symmetry than the structure, and so adds to any difference between polarisations. Domains, or warmth, would average that part out. r²SCAN+U misplaces the f levels of Pu, so the transitions from or to them are unreliable.", "The order of its spins splits polarisations that the structure makes alike, so its contrast between polarisations and any hyperbolic range may owe something to that order, and aren't given as values.", "The remaining notes are on the crystal's structure and ground state.", "The ground state's moments on plutonium are the spins alone, without the orbital moments that spin–orbit coupling brings. The real moments on plutonium, and their order, may be quite different, or they may vanish.", "The crystal comes out as a metal with its U, which suits insulators: a U favours moments, and an order of charges or orbitals that would open a gap can be missed."]}, "run_times": {"this_property": ["r²SCAN+U single point with independent-particle optics (12 atoms, 576 k-points, 78 empty bands, k·p interpolation between the k-points, spin-polarised): 56 min on 16 vCPUs (Intel Xeon)."]}}